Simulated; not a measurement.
{"material": "amorphous Ge₀.₉Mg₀.₁O₁.₉ on Ga₂AsP", "family": "amorphous insulators on silicon, germanium and other cubic channels", "design": {"channel": "Ga2AsP", "host": "Ge", "guest": "Mg", "share": 0.1, "nitrogen": 0}, "what": "one periodic stack of amorphous Ge₀.₉Mg₀.₁O₁.₉ and Ga₂AsP(001), with two interfaces", "formula": "Ga48Mg5As20Ge43O103P20", "method": "A stack is periodic, with two abrupt interfaces on Ga₂AsP(001), and has no native oxide, interlayer, hydrogen or fixed charge. Both of the channel's faces end in Ga. The insulator has just enough extra anions to take the electrons of the faces' cut bonds. The channel is an unstrained, ordered cell of eight atoms, and not a random alloy. The insulator was melted and quenched between the faces by the learned potential PET-MAD, with every mass set to 25 u, under restraints that keep the channel whole, its back bonds free of anions, the anions apart and the film unpolarised. Then r²SCAN relaxed it for up to about eight steps at one k-point, with the channel's inner planes held, and lined up the two sides by the potentials at their atoms. The insulator's edges are medians over 6 cells of the glass alone, which PET-MAD quenched and r²SCAN relaxed. They are from PBE0 with 1/ε∞ of exact exchange, in one snapshot of PET-MAD's zero-point and 300 K vibrations. The channel's edges are HSE06's at r²SCAN's lattice, with the valence edge raised as spin–orbit coupling raises r²SCAN's. The code is our DFT code, but for the channel's lattice and spin–orbit shift and the glass's ε∞, which are VASP's.", "check_against_measurements": {"summary": "This method failed its check, against internal photoemission from one group on 12 channels and photoemission from seven groups on silicon. Between channels, a change in the insulator's conduction edge over the channel's valence edge was 0.68 eV off (root mean square), where 0.5 was allowed and predicting no change gives 0.70. A change of insulator was 0.69 eV off for electrons, against 0.64, and 0.87 for holes, against 0.92. Without silica, both were about twice as far off as predicting no change. Against internal photoemission, the conduction edges of insulators other than silica lay 0.5 eV too low on silicon, on average, and 0.5 eV too high on germanium. Barriers for holes were 0.7 eV too high on average, and Al₂O₃'s and HfO₂'s on silicon 0.9 to 2.3 eV too high. Nine of the alloy channels weren't compared, SiGe among them. The channel's gap, which the barrier for electrons subtracts, is unchecked, as are the density, the permittivity and the bonds.", "properties": {}}, "caveats": ["The potential feels no long-range field, and it sets where the ions near the interface end up, and so the interface's dipole. Melting eight pairs again in r²SCAN moved their mean barriers by up to 0.7 eV, and the standard errors leave that out.", "A stack has a gap if r²SCAN gives it over 0.3 eV at its one k-point. The others are averaged in, and the mean is unsound if they are the majority.", "By our own rule, a cell is partly crystallised if its cations' strongest Bragg peak is over half a perfect crystal's. Glassy ones have 0.15 to 0.4 of it, and some lie between.", "The hybrid's gaps of these glasses can miss those of real films by about 2 eV either way. Silica's is 9.9 eV against a measured 8.9 (Afanas'ev and Stesmans, 2000)."], "this_stack": {"electron_barrier_ev": -0.355, "hole_barrier_ev": 4.822, "r2scan_gap_at_one_k_point_ev": 0.878}, "mean_of_all_stacks": {"electron_barrier_ev": -0.108, "hole_barrier_ev": 4.573, "percent_with_a_gap": 100.0}, "partly_crystallised": false, "strongest_bragg_peak_of_the_cations": 0.146, "mean_atom_of_the_channel_faces": {"bonds_to_insulator_anions": 1.938, "bonds_to_insulator_cations": 0.062, "bonds_along_the_face": 0.0, "share_with_under_four_bonds": 0.125}, "largest_force_left_ev_angstrom": 0.63, "quench_ps": 14.1, "structure_from_learned_potential": {"lattice_angstrom": [[11.115, 0.0, 0.0], [0.0, 11.115, 0.0], [0.0, 0.0, 33.908]], "sites_fractional": [["Ga", 0.0448, 0.0235, 0.413], ["Ga", 0.2555, 0.2366, 0.4018], ["Ga", 0.0127, 0.4753, 0.4148], ["Ga", 0.2767, 0.7845, 0.4041], ["Ga", 0.5024, 0.9695, 0.4124], ["Ga", 0.7772, 0.2938, 0.4201], ["Ga", 0.4974, 0.5296, 0.4078], ["Ga", 0.7225, 0.7351, 0.409], ["P", 0.1284, 0.3707, 0.3672], ["As", 0.3978, 0.1155, 0.3678], ["P", 0.1294, 0.8856, 0.3668], ["As", 0.368, 0.63, 0.3625], ["P", 0.63, 0.3863, 0.3736], ["As", 0.8758, 0.1308, 0.3777], ["P", 0.6273, 0.8699, 0.3659], ["As", 0.8814, 0.6166, 0.3754], ["Ga", 0.9992, 0.2468, 0.3294], ["Ga", 0.2522, 0.0064, 0.3274], ["Ga", 0.0067, 0.7498, 0.3307], ["Ga", 0.2417, 0.4976, 0.326], ["Ga", 0.5149, 0.2542, 0.3298], ["Ga", 0.7499, 0.005, 0.3303], ["Ga", 0.506, 0.7513, 0.3253], ["Ga", 0.7495, 0.5029, 0.3296], ["P", 0.125, 0.125, 0.2868], ["As", 0.375, 0.375, 0.2868], ["P", 0.125, 0.625, 0.2868], ["As", 0.375, 0.875, 0.2868], ["P", 0.625, 0.125, 0.2868], ["As", 0.875, 0.375, 0.2868], ["P", 0.625, 0.625, 0.2868], ["As", 0.875, 0.875, 0.2868], ["Ga", 0.0044, 0.0, 0.2459], ["Ga", 0.2456, 0.25, 0.2459], ["Ga", 0.0044, 0.5, 0.2459], ["Ga", 0.2456, 0.75, 0.2459], ["Ga", 0.5044, 0.0, 0.2459], ["Ga", 0.7456, 0.25, 0.2459], ["Ga", 0.5044, 0.5, 0.2459], ["Ga", 0.7456, 0.75, 0.2459], ["P", 0.125, 0.375, 0.2049], ["As", 0.375, 0.125, 0.2049], ["P", 0.125, 0.875, 0.2049], ["As", 0.375, 0.625, 0.2049], ["P", 0.625, 0.375, 0.2049], ["As", 0.875, 0.125, 0.2049], ["P", 0.625, 0.875, 0.2049], ["As", 0.875, 0.625, 0.2049], ["Ga", 0.0044, 0.25, 0.1639], ["Ga", 0.2456, 0.0, 0.1639], ["Ga", 0.0044, 0.75, 0.1639], ["Ga", 0.2456, 0.5, 0.1639], ["Ga", 0.5044, 0.25, 0.1639], ["Ga", 0.7456, 0.0, 0.1639], ["Ga", 0.5044, 0.75, 0.1639], ["Ga", 0.7456, 0.5, 0.1639], ["P", 0.125, 0.125, 0.1229], ["As", 0.375, 0.375, 0.1229], ["P", 0.125, 0.625, 0.1229], ["As", 0.375, 0.875, 0.1229], ["P", 0.625, 0.125, 0.1229], ["As", 0.875, 0.375, 0.1229], ["P", 0.625, 0.625, 0.1229], ["As", 0.875, 0.875, 0.1229], ["Ga", 0.0066, 0.9962, 0.0795], ["Ga", 0.2426, 0.2503, 0.0813], ["Ga", 0.006, 0.4973, 0.0812], ["Ga", 0.2478, 0.7483, 0.0815], ["Ga", 0.5015, 0.0092, 0.0825], ["Ga", 0.7464, 0.2481, 0.0801], ["Ga", 0.5075, 0.4971, 0.0799], ["Ga", 0.7505, 0.7497, 0.0801], ["P", 0.1142, 0.3632, 0.0417], ["As", 0.3726, 0.128, 0.0391], ["P", 0.1283, 0.8637, 0.037], ["As", 0.3802, 0.6281, 0.0415], ["P", 0.6195, 0.3651, 0.0359], ["As", 0.8954, 0.1402, 0.0393], ["P", 0.6297, 0.8907, 0.0438], ["As", 0.8774, 0.6173, 0.0366], ["Ga", 0.9925, 0.2577, 0.9784], ["Ga", 0.2757, 0.972, 0.9995], ["Ga", 0.036, 0.7082, 0.9953], ["Ga", 0.2506, 0.4821, 0.0081], ["Ga", 0.4533, 0.2793, 0.9919], ["Ga", 0.7403, 0.034, 0.0069], ["Ga", 0.4965, 0.7798, 0.0045], ["Ga", 0.7669, 0.4647, 0.9976], ["O", 0.7547, 0.0135, 0.8911], ["O", 0.4792, 0.8166, 0.7617], ["O", 0.2512, 0.2168, 0.7234], ["Ge", 0.2227, 0.0373, 0.7097], ["Ge", 0.3622, 0.0855, 0.9206], ["O", 0.5276, 0.5947, 0.5113], ["Ge", 0.9864, 0.0181, 0.7863], ["Ge", 0.0105, 0.6683, 0.5311], ["O", 0.3622, 0.3022, 0.6594], ["Ge", 0.4216, 0.5082, 0.5355], ["O", 0.1005, 0.9017, 0.7952], ["Ge", 0.8349, 0.1036, 0.5368], ["O", 0.5054, 0.3138, 0.7313], ["O", 0.7844, 0.9728, 0.5073], ["Ge", 0.2458, 0.5547, 0.763], ["Ge", 0.8897, 0.8858, 0.4749], ["O", 0.1533, 0.4958, 0.6053], ["O", 0.2181, 0.5336, 0.8966], ["Ge", 0.7852, 0.7051, 0.6262], ["O", 0.2891, 0.4645, 0.5072], ["O", 0.6765, 0.1629, 0.5253], ["O", 0.112, 0.0762, 0.7476], ["O", 0.5857, 0.8922, 0.845], ["Ge", 0.56, 0.7382, 0.8523], ["O", 0.0272, 0.9118, 0.6251], ["O", 0.6136, 0.9403, 0.705], ["O", 0.3861, 0.87, 0.9819], ["O", 0.6191, 0.7409, 0.9712], ["Ge", 0.4014, 0.2563, 0.5583], ["Ge", 0.4683, 0.8934, 0.7176], ["Ge", 0.6067, 0.6322, 0.9357], ["O", 0.9596, 0.1107, 0.951], ["O", 0.9596, 0.0368, 0.5675], ["O", 0.8734, 0.107, 0.7618], ["Ge", 0.5248, 0.282, 0.8886], ["Ge", 0.0961, 0.7938, 0.9089], ["O", 0.1017, 0.257, 0.6223], ["O", 0.3699, 0.7934, 0.5018], ["O", 0.3209, 0.2057, 0.5173], ["O", 0.0686, 0.9304, 0.8838], ["O", 0.1349, 0.2695, 0.4698], ["O", 0.115, 0.3287, 0.9483], ["Mg", 0.2974, 0.5742, 0.6194], ["O", 0.5325, 0.2211, 0.5881], ["Ge", 0.2474, 0.2137, 0.6357], ["Ge", 0.0244, 0.8603, 0.8389], ["O", 0.3954, 0.4089, 0.5798], ["O", 0.7093, 0.1101, 0.9603], ["O", 0.1874, 0.708, 0.6475], ["O", 0.769, 0.3318, 0.7391], ["O", 0.5719, 0.0049, 0.6275], ["O", 0.7609, 0.0825, 0.5855], ["O", 0.9198, 0.3684, 0.4479], ["Mg", 0.1412, 0.0064, 0.5881], ["O", 0.6716, 0.3269, 0.4596], ["O", 0.6465, 0.3673, 0.8959], ["O", 0.9304, 0.5324, 0.5284], ["O", 0.9979, 0.7693, 0.9469], ["Ge", 0.9795, 0.2521, 0.8498], ["Ge", 0.6479, 0.3123, 0.7077], ["O", 0.3573, 0.4002, 0.9788], ["Ge", 0.2203, 0.6053, 0.4677], ["Ge", 0.0659, 0.3806, 0.5908], ["Ge", 0.6682, 0.0334, 0.6678], ["O", 0.6535, 0.6815, 0.889], ["O", 0.8223, 0.01, 0.6582], ["O", 0.1456, 0.5155, 0.7979], ["Ge", 0.3358, 0.6448, 0.9033], ["O", 0.1822, 0.1028, 0.4189], ["Ge", 0.5981, 0.0102, 0.879], ["O", 0.3753, 0.0193, 0.7226], ["O", 0.2466, 0.7665, 0.9198], ["O", 0.3768, 0.5985, 0.4518], ["O", 0.4506, 0.5921, 0.9337], ["O", 0.5943, 0.6458, 0.4338], ["Ge", 0.5112, 0.6636, 0.7691], ["Ge", 0.0062, 0.3198, 0.4931], ["O", 0.5692, 0.0431, 0.4567], ["O", 0.1022, 0.5046, 0.4601], ["O", 0.2861, 0.1255, 0.8761], ["O", 0.3937, 0.7882, 0.6857], ["O", 0.6369, 0.4254, 0.6698], ["O", 0.8932, 0.9333, 0.8203], ["Ge", 0.0461, 0.753, 0.6276], ["O", 0.9217, 0.6933, 0.6531], ["Ge", 0.1507, 0.2227, 0.7677], ["Ge", 0.8759, 0.969, 0.6103], ["O", 0.2247, 0.8655, 0.5717], ["O", 0.0498, 0.1449, 0.816], ["Ge", 0.2794, 0.318, 0.4832], ["O", 0.3018, 0.1635, 0.5901], ["Ge", 0.4881, 0.7142, 0.4737], ["O", 0.1698, 0.7249, 0.4395], ["O", 0.4511, 0.5431, 0.6474], ["O", 0.0063, 0.9796, 0.4642], ["Ge", 0.8855, 0.2654, 0.7666], ["Ge", 0.2385, 0.7641, 0.6949], ["Ge", 0.8271, 0.1121, 0.9244], ["O", 0.6503, 0.1881, 0.6767], ["O", 0.3951, 0.3486, 0.8654], ["O", 0.3477, 0.3288, 0.4376], ["O", 0.7911, 0.8391, 0.5986], ["O", 0.2819, 0.4572, 0.722], ["O", 0.0769, 0.3393, 0.5404], ["O", 0.8652, 0.3619, 0.9686], ["O", 0.7496, 0.5944, 0.5916], ["O", 0.2149, 0.0778, 0.6586], ["O", 0.3861, 0.5832, 0.7839], ["Ge", 0.6506, 0.312, 0.509], ["Ge", 0.1004, 0.4744, 0.9316], ["O", 0.1186, 0.3277, 0.8598], ["O", 0.2491, 0.0569, 0.9534], ["Ge", 0.6129, 0.9631, 0.4979], ["O", 0.8823, 0.3235, 0.8152], ["O", 0.0531, 0.7163, 0.8609], ["O", 0.2695, 0.2541, 0.7997], ["O", 0.6104, 0.8109, 0.4875], ["O", 0.3552, 0.6335, 0.5673], ["O", 0.7214, 0.4003, 0.5444], ["Ge", 0.8307, 0.4856, 0.5664], ["O", 0.8062, 0.853, 0.4344], ["O", 0.4185, 0.834, 0.4298], ["O", 0.9101, 0.3969, 0.5999], ["O", 0.1326, 0.571, 0.9739], ["O", 0.4069, 0.6992, 0.8605], ["Ge", 0.3596, 0.3272, 0.7129], ["O", 0.5426, 0.9825, 0.545], ["O", 0.1658, 0.6698, 0.5171], ["O", 0.0306, 0.3108, 0.7503], ["O", 0.6653, 0.6965, 0.6594], ["O", 0.7144, 0.5263, 0.9492], ["O", 0.9229, 0.7611, 0.5032], ["O", 0.4772, 0.9794, 0.9118], ["O", 0.9792, 0.4938, 0.8988], ["O", 0.1574, 0.8945, 0.7019], ["O", 0.5718, 0.5913, 0.7274], ["Ge", 0.5747, 0.579, 0.6765], ["Ge", 0.5995, 0.0758, 0.582], ["Mg", 0.0921, 0.5359, 0.8513], ["O", 0.195, 0.675, 0.7335], ["Mg", 0.8105, 0.4116, 0.9135], ["O", 0.6082, 0.664, 0.809], ["O", 0.8786, 0.2358, 0.8892], ["O", 0.5588, 0.1522, 0.8598], ["O", 0.498, 0.3494, 0.5196], ["Ge", 0.2686, 0.2628, 0.8523], ["O", 0.0126, 0.7029, 0.5804], ["Ge", 0.2898, 0.7598, 0.5433], ["O", 0.4573, 0.2165, 0.9346], ["O", 0.8968, 0.2101, 0.5052], ["Mg", 0.5041, 0.3758, 0.6281]]}, "structure_after_r2scan": {"lattice_angstrom": [[11.115, 0.0, 0.0], [0.0, 11.115, 0.0], [0.0, 0.0, 33.908]], "sites_fractional": [["Ga", 0.0343, 0.032, 0.4126], ["Ga", 0.2451, 0.2385, 0.4003], ["Ga", 0.0004, 0.4826, 0.4119], ["Ga", 0.2617, 0.7701, 0.4045], ["Ga", 0.4839, 0.9703, 0.412], ["Ga", 0.7663, 0.2978, 0.4187], ["Ga", 0.5125, 0.5292, 0.4038], ["Ga", 0.7137, 0.7354, 0.4125], ["P", 0.1222, 0.3757, 0.3667], ["As", 0.3895, 0.1176, 0.3676], ["P", 0.1242, 0.8868, 0.3686], ["As", 0.3678, 0.6265, 0.3639], ["P", 0.6308, 0.3844, 0.3708], ["As", 0.8674, 0.1338, 0.3771], ["P", 0.6233, 0.8731, 0.3692], ["As", 0.871, 0.6224, 0.3748], ["Ga", 0.9969, 0.2464, 0.329], ["Ga", 0.2481, 0.0034, 0.3272], ["Ga", 0.005, 0.7509, 0.3305], ["Ga", 0.2412, 0.4973, 0.3256], ["Ga", 0.5109, 0.2512, 0.3283], ["Ga", 0.7475, 0.004, 0.3303], ["Ga", 0.5065, 0.7512, 0.3264], ["Ga", 0.7507, 0.5049, 0.3278], ["P", 0.125, 0.125, 0.2868], ["As", 0.375, 0.375, 0.2868], ["P", 0.125, 0.625, 0.2868], ["As", 0.375, 0.875, 0.2868], ["P", 0.625, 0.125, 0.2868], ["As", 0.875, 0.375, 0.2868], ["P", 0.625, 0.625, 0.2868], ["As", 0.875, 0.875, 0.2868], ["Ga", 0.0044, 0.0, 0.2459], ["Ga", 0.2456, 0.25, 0.2459], ["Ga", 0.0044, 0.5, 0.2459], ["Ga", 0.2456, 0.75, 0.2459], ["Ga", 0.5044, 0.0, 0.2459], ["Ga", 0.7456, 0.25, 0.2459], ["Ga", 0.5044, 0.5, 0.2459], ["Ga", 0.7456, 0.75, 0.2459], ["P", 0.125, 0.375, 0.2049], ["As", 0.375, 0.125, 0.2049], ["P", 0.125, 0.875, 0.2049], ["As", 0.375, 0.625, 0.2049], ["P", 0.625, 0.375, 0.2049], ["As", 0.875, 0.125, 0.2049], ["P", 0.625, 0.875, 0.2049], ["As", 0.875, 0.625, 0.2049], ["Ga", 0.0044, 0.25, 0.1639], ["Ga", 0.2456, 0.0, 0.1639], ["Ga", 0.0044, 0.75, 0.1639], ["Ga", 0.2456, 0.5, 0.1639], ["Ga", 0.5044, 0.25, 0.1639], ["Ga", 0.7456, 0.0, 0.1639], ["Ga", 0.5044, 0.75, 0.1639], ["Ga", 0.7456, 0.5, 0.1639], ["P", 0.125, 0.125, 0.1229], ["As", 0.375, 0.375, 0.1229], ["P", 0.125, 0.625, 0.1229], ["As", 0.375, 0.875, 0.1229], ["P", 0.625, 0.125, 0.1229], ["As", 0.875, 0.375, 0.1229], ["P", 0.625, 0.625, 0.1229], ["As", 0.875, 0.875, 0.1229], ["Ga", 0.0054, 0.9974, 0.0803], ["Ga", 0.24, 0.2521, 0.0815], ["Ga", 0.0039, 0.499, 0.0811], ["Ga", 0.247, 0.7478, 0.0816], ["Ga", 0.5006, 0.0096, 0.0829], ["Ga", 0.7448, 0.249, 0.0804], ["Ga", 0.5049, 0.4991, 0.0805], ["Ga", 0.7484, 0.7501, 0.0807], ["P", 0.1111, 0.3648, 0.0411], ["As", 0.3686, 0.1259, 0.0398], ["P", 0.1221, 0.8628, 0.0382], ["As", 0.3796, 0.6296, 0.0406], ["P", 0.614, 0.3645, 0.0369], ["As", 0.8937, 0.14, 0.0392], ["P", 0.6272, 0.8896, 0.0439], ["As", 0.8718, 0.6179, 0.0368], ["Ga", 0.9831, 0.2609, 0.9794], ["Ga", 0.2662, 0.971, 0.0013], ["Ga", 0.0291, 0.7104, 0.9964], ["Ga", 0.2477, 0.4849, 0.0081], ["Ga", 0.4483, 0.2786, 0.9943], ["Ga", 0.7345, 0.0354, 0.0082], ["Ga", 0.4913, 0.7854, 0.0039], ["Ga", 0.7575, 0.4672, 0.9988], ["O", 0.7374, 0.0172, 0.8934], ["O", 0.4612, 0.8425, 0.7593], ["O", 0.2407, 0.2365, 0.7276], ["Ge", 0.2047, 0.0683, 0.706], ["Ge", 0.3447, 0.0854, 0.9225], ["O", 0.5088, 0.6185, 0.5149], ["Ge", 0.9705, 0.0264, 0.7863], ["Ge", 0.9929, 0.6915, 0.5326], ["O", 0.3405, 0.3249, 0.6594], ["Ge", 0.4022, 0.5222, 0.5338], ["O", 0.0793, 0.9063, 0.7949], ["Ge", 0.813, 0.1297, 0.5337], ["O", 0.487, 0.3326, 0.7302], ["O", 0.7622, 0.9964, 0.5041], ["Ge", 0.22, 0.5789, 0.7613], ["Ge", 0.8786, 0.9007, 0.4795], ["O", 0.1556, 0.4308, 0.6177], ["O", 0.2012, 0.5402, 0.8961], ["Ge", 0.7609, 0.727, 0.6259], ["O", 0.2691, 0.4637, 0.5076], ["O", 0.6575, 0.1866, 0.5231], ["O", 0.1051, 0.0861, 0.7491], ["O", 0.5744, 0.8939, 0.8471], ["Ge", 0.5431, 0.7407, 0.8528], ["O", 0.0057, 0.927, 0.6189], ["O", 0.5969, 0.9591, 0.7027], ["O", 0.374, 0.8688, 0.9821], ["O", 0.6059, 0.7534, 0.9667], ["Ge", 0.387, 0.275, 0.559], ["Ge", 0.45, 0.9141, 0.7141], ["Ge", 0.5908, 0.6338, 0.9354], ["O", 0.9475, 0.1155, 0.9499], ["O", 0.9337, 0.053, 0.5627], ["O", 0.8613, 0.115, 0.7602], ["Ge", 0.5073, 0.2824, 0.891], ["Ge", 0.0774, 0.8011, 0.9094], ["O", 0.0526, 0.2333, 0.6065], ["O", 0.36, 0.8183, 0.5052], ["O", 0.3284, 0.2053, 0.5171], ["O", 0.0481, 0.9368, 0.8839], ["O", 0.1188, 0.2552, 0.4843], ["O", 0.1023, 0.3325, 0.9472], ["Mg", 0.2739, 0.5746, 0.618], ["O", 0.5165, 0.2372, 0.588], ["Ge", 0.2029, 0.2662, 0.6312], ["Ge", 0.003, 0.8672, 0.8392], ["O", 0.3834, 0.4288, 0.5795], ["O", 0.6968, 0.1168, 0.9628], ["O", 0.1656, 0.7183, 0.6465], ["O", 0.7521, 0.3416, 0.7393], ["O", 0.5552, 0.0222, 0.626], ["O", 0.7414, 0.1047, 0.5834], ["O", 0.91, 0.3655, 0.4433], ["Mg", 0.1116, 0.0358, 0.5821], ["O", 0.6631, 0.3514, 0.4583], ["O", 0.6277, 0.3696, 0.8984], ["O", 0.8793, 0.5858, 0.5239], ["O", 0.9844, 0.7744, 0.9484], ["Ge", 0.9602, 0.2566, 0.8507], ["Ge", 0.6298, 0.3292, 0.7075], ["O", 0.3529, 0.398, 0.9797], ["Ge", 0.198, 0.5941, 0.4693], ["Ge", 0.0303, 0.3788, 0.5871], ["Ge", 0.6522, 0.0524, 0.6657], ["O", 0.636, 0.67, 0.887], ["O", 0.805, 0.0271, 0.6549], ["O", 0.1224, 0.5344, 0.7965], ["Ge", 0.3185, 0.6509, 0.9039], ["O", 0.1671, 0.1156, 0.4224], ["Ge", 0.5815, 0.0128, 0.881], ["O", 0.3596, 0.0418, 0.7152], ["O", 0.2289, 0.7741, 0.9187], ["O", 0.3531, 0.6127, 0.4582], ["O", 0.4325, 0.5977, 0.9344], ["O", 0.5814, 0.6471, 0.4356], ["Ge", 0.4864, 0.6886, 0.7677], ["Ge", 0.9962, 0.3498, 0.4902], ["O", 0.5466, 0.0538, 0.4553], ["O", 0.074, 0.4902, 0.4637], ["O", 0.2654, 0.1281, 0.8785], ["O", 0.3758, 0.8022, 0.6846], ["O", 0.6175, 0.4449, 0.6706], ["O", 0.8743, 0.9441, 0.8204], ["Ge", 0.0289, 0.7706, 0.6243], ["O", 0.9014, 0.7182, 0.6502], ["Ge", 0.137, 0.2326, 0.7703], ["Ge", 0.8538, 0.988, 0.606], ["O", 0.194, 0.8822, 0.5696], ["O", 0.0317, 0.1502, 0.817], ["Ge", 0.2655, 0.3112, 0.4842], ["O", 0.2788, 0.2008, 0.5906], ["Ge", 0.466, 0.7275, 0.4739], ["O", 0.1433, 0.6838, 0.431], ["O", 0.4322, 0.5621, 0.6459], ["O", 0.9824, 0.0018, 0.4637], ["Ge", 0.8695, 0.2735, 0.7664], ["Ge", 0.2188, 0.7851, 0.6923], ["Ge", 0.8114, 0.1173, 0.9259], ["O", 0.6346, 0.207, 0.6755], ["O", 0.3771, 0.3512, 0.8684], ["O", 0.3245, 0.3332, 0.4383], ["O", 0.7679, 0.8568, 0.5963], ["O", 0.2649, 0.4802, 0.7218], ["O", 0.0442, 0.4157, 0.5375], ["O", 0.8551, 0.3657, 0.9691], ["O", 0.7202, 0.6139, 0.5931], ["O", 0.1742, 0.1347, 0.6601], ["O", 0.3563, 0.6179, 0.7829], ["Ge", 0.6348, 0.3365, 0.5074], ["Ge", 0.0857, 0.4794, 0.932], ["O", 0.099, 0.3338, 0.8603], ["O", 0.2326, 0.0571, 0.9556], ["Ge", 0.5917, 0.9753, 0.4964], ["O", 0.8635, 0.3266, 0.8155], ["O", 0.0309, 0.7235, 0.8613], ["O", 0.2527, 0.2613, 0.8033], ["O", 0.5938, 0.8238, 0.485], ["O", 0.3151, 0.6415, 0.5654], ["O", 0.6988, 0.4202, 0.5458], ["Ge", 0.8049, 0.5162, 0.5641], ["O", 0.8205, 0.8074, 0.4454], ["O", 0.3995, 0.8339, 0.4311], ["O", 0.891, 0.4396, 0.5998], ["O", 0.1235, 0.5739, 0.9741], ["O", 0.3898, 0.706, 0.8611], ["Ge", 0.3403, 0.3485, 0.7116], ["O", 0.5272, 0.9979, 0.5439], ["O", 0.1426, 0.6862, 0.5124], ["O", 0.0162, 0.3196, 0.752], ["O", 0.6469, 0.7163, 0.6613], ["O", 0.6975, 0.5292, 0.9509], ["O", 0.9354, 0.8304, 0.5222], ["O", 0.4587, 0.9789, 0.9123], ["O", 0.963, 0.5003, 0.8998], ["O", 0.1468, 0.9225, 0.694], ["O", 0.5451, 0.6105, 0.7268], ["Ge", 0.5524, 0.5983, 0.6761], ["Ge", 0.5816, 0.0929, 0.5805], ["Mg", 0.0725, 0.5446, 0.8515], ["O", 0.1685, 0.6985, 0.7309], ["Mg", 0.7937, 0.4165, 0.9151], ["O", 0.5849, 0.6786, 0.8069], ["O", 0.8583, 0.2417, 0.8896], ["O", 0.5424, 0.1542, 0.8613], ["O", 0.4824, 0.3716, 0.5187], ["Ge", 0.2498, 0.2669, 0.8557], ["O", 0.0284, 0.6765, 0.5827], ["Ge", 0.2657, 0.7767, 0.5421], ["O", 0.4428, 0.2134, 0.936], ["O", 0.8818, 0.2541, 0.5127], ["Mg", 0.4865, 0.3916, 0.6283]]}, "definitions": "The barrier for holes is the channel's valence edge less the insulator's, and that for electrons is the insulator's conduction edge less the channel's. By our own rule, the glass's valence edge passes over one filled level for every 20 anions, which in oxides usually puts it 0.2 to 0.7 eV under the highest, and with nitrogen can put it further. Its conduction edge passes over up to as many empty levels that are spread over fewer than ten atoms.", "run_times": ["r²SCAN and HSE06 on the channel's crystal in our DFT code (8 atoms): 49 s on 16 vCPUs (AMD EPYC).", "melt, quench and vibrations of the glass with PET-MAD, 6 runs (116 atoms): 2,576 to 3,053 s each on 4 vCPUs (AMD EPYC).", "r²SCAN relaxation of the glass in our DFT code, 6 runs (116 atoms): 198 to 528 s each on 16 vCPUs (AMD EPYC, Intel Xeon).", "levels of the glass in our DFT code, once with HSE06 and twice with dielectric-dependent PBE0, 6 runs (116 atoms): 455 to 645 s each on 16 vCPUs (AMD EPYC).", "melt and quench of the insulator on the channel with PET-MAD, 10 runs (239 atoms): 1,155 to 1,737 s each on 16 vCPUs (AMD EPYC).", "r²SCAN relaxation of the stack in our DFT code, 10 runs (239 atoms): 249 to 513 s each on 16 vCPUs (AMD EPYC, Intel Xeon)."]}